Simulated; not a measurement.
{"formula": "MnNiCu2", "space_group": "P4/mmm", "property": "relaxed structure and formation energy", "method": {"name": "r²SCAN", "program": "dft", "known_error": "On magnetic metals in our tests, it missed measured formation enthalpies by 0.08 eV per atom and volumes by 2% on average. Its competing phases and elements may have used any of our builds. Put on one zero, their energies agreed within 0.13 meV per atom in nine of ten, but about one magnetic run in fifty ended in another state."}, "notes": ["A learned potential took the relaxation's first steps, and DFT finished it. No distortion of lower symmetry was looked for, except any that an order of spins or orbitals brings, so the crystal may be unstable against one.", "The hull is built from a list of measured and predicted phases of these elements, in the same method. Most of those were relaxed by a learned potential and then loosely by DFT, which in a few left the potential's cell as it was.", "In our tests the cohesive energies of 22 transition metals missed by 0.4 eV per atom on average, and a compound carries its elements' errors in proportion.", "The states at the Fermi level are averaged over about 0.1 eV.", "The formation energy is relative to antiferromagnetic δ-Mn (lower in r²SCAN than its usual form), ferromagnetic fcc Ni and fcc Cu.", "Our list of phases has no other structure of this formula, so none was compared.", "r²SCAN can give a metal moments that are too large, or that the real one lacks, and can choose the wrong order."], "values": {"formation_energy_eV_per_atom": -0.088, "energy_above_hull_meV_per_atom": 58, "cohesive_energy_eV_per_atom": 4.01, "band_gap_eV": 0.0, "states_at_fermi_level_per_eV_per_atom": 0.24, "unenhanced_sommerfeld_coefficient_mJ_per_K2_per_mol_of_atoms": 0.56, "density_g_per_cm3": 8.41, "volume_Å3_per_atom": 11.88, "magnetic_order": "ferromagnetic", "kind_of_order_is_decided_in_this_method": true, "net_moment_μB_per_formula_unit": 4.77, "dimensions_of_bonding": 3, "is_polar": false, "nearest_neighbours_Å": {"Cu–Cu": 2.53, "Mn–Ni": 2.53}, "neighbours": {"Mn": "4 Ni at 2.53 Å and 8 Cu at 2.58 Å [cuboctahedron]", "Ni": "4 Mn at 2.53 Å and 8 Cu at 2.58 Å [cuboctahedron]", "Cu": "4 Cu at 2.53 Å, 4 Mn at 2.58 Å and 4 Ni at 2.58 Å [cuboctahedron]"}, "shortest_distances_of_other_pairs_Å": {"Mn–Mn": 3.58, "Ni–Ni": 3.58}, "lowest_mixture_of_other_formulas": [{"formula": "MnNi", "space_group": "Pm-3m", "share_of_atoms": 0.5, "formation_energy_eV_per_atom": -0.292, "structure_is_from": "the Materials Project"}, {"formula": "Cu", "share_of_atoms": 0.5}], "energy_above_that_mixture_meV_per_atom": 58}, "structure": {"cell": {"a": 3.583, "c": 3.701}, "sites": [["Mn", "1a", 0, 0, 0], ["Ni", "1c", 0.5, 0.5, 0], ["Cu", "2e", 0, 0.5, 0.5]], "relaxed_in": "r²SCAN", "before_relaxation": {"source": "a calculated one from the Alexandria database", "space_group": "P4/mmm", "cell": {"a": 3.619, "c": 3.71}, "sites": [["Mn", "1a", 0, 0, 0], ["Ni", "1c", 0.5, 0.5, 0], ["Cu", "2e", 0, 0.5, 0.5]]}}, "run_times": {"relaxation_and_ground_state": ["The learned potential PET-OMat, first guess at the structure, which DFT may not use (4 atoms): 7 s on 4 vCPUs (AMD EPYC).", "r²SCAN single point, 13 runs (spin-polarised): from 9 s (4 atoms, 192 k-points) to 49 s (16 atoms, 196 k-points, light settings) on 4 vCPUs (Intel Xeon), summing to 4.1 min.", "r²SCAN relaxation (4 atoms, 768 k-points, spin-polarised, 5 steps): 23 s on 4 vCPUs (Intel Xeon).", "r²SCAN relaxation, 2 runs (spin-polarised, 7 steps): 10 s (4 atoms, 4,356 k-points) and 30 s (8 atoms, 968 k-points) on 16 vCPUs.", "r²SCAN single point with band energies (4 atoms, 4,356 k-points, bands at 382 k-points, spin-polarised): 14 s on 16 vCPUs (Intel Xeon).", "Together these used 33 vCPU-minutes."]}}